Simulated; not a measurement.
{"material": "amorphous Al₀.₉Si₀.₁O₀.₃₄N₀.₈ on 4H-SiC", "family": "amorphous insulators on GaN and silicon carbide", "design": {"channel": "4H-SiC", "host": "Al", "guest": "Si", "share": 0.1, "nitrogen": 0.7}, "what": "one periodic stack of amorphous Al₀.₉Si₀.₁O₀.₃₄N₀.₈ and 4H-SiC(0001), with two interfaces", "formula": "Al55C120H24N55O24Si126", "method": "Quenched from the melt with the learned potential PET-MAD, and partly relaxed in r²SCAN with the channel's inner planes held. The barriers use this stack's line-up, HSE06 edges for the channel, and dielectric-dependent PBE0 edges for the vibrating glass. The channel is two mirrored halves, whose backs are capped with hydrogen and face each other across a gap.", "check_against_measurements": {"summary": "Barriers for holes were compared with 18 photoemission values from three groups, mostly of simple oxides on GaN. A change of insulator within one group's values was 0.63 eV off, against 1.03 eV for predicting no change, but among the metal oxides alone it was hardly better than predicting no change. Barriers for electrons failed the same check (1.6 eV off, no better than no change), and oxynitrides, the interface's own dipole and the other properties are unchecked.", "properties": {"barrier for holes": {"bar": "missed, with an error in a change of 0.63 eV, where 0.5 was allowed and predicting no change gives 1.03", "least_change_taken_as_resolved": "0.65 eV"}}, "failed": {"barrier for electrons": "an error in a change of 1.63 eV, against a bar of 0.50 and 1.60 for predicting no change"}}, "known_limit": "Against 12 measured cases on GaN and SiC, ten of this method's conduction edges were within about 0.8 eV, as often high as low. MgO's was about 3 eV too low, and that of an oxide of Al and Ti 1.5 eV too high. So a change in the barrier for electrons between insulators was no better than predicting none.", "caveats": ["By our own rule, a cell is partly crystallised if its cations' strongest Bragg peak is over half a perfect crystal's. Glassy ones have 0.15 to 0.4 of it, and some lie between.", "The hybrid's gaps of these glasses can miss those of real films by about 2 eV either way. Silica's is 9.9 eV against a measured 8.9 (Afanas'ev and Stesmans, 2000), and MgO's barriers on GaN are 2.3 eV for holes and 0.1 for electrons, against a measured 1.2 and 2.8 (Supardan and colleagues, 2019)."], "quench_ps": 13.8, "partly_crystallised": false, "strongest_bragg_peak_of_the_cations": 0.215, "barriers_ev": {"electrons": 0.748, "holes": 0.63}, "r2scan_gap_at_one_k_point_ev": 2.104, "largest_force_left_ev_angstrom": 0.066, "structure_from_learned_potential": {"lattice_angstrom": [[9.228, 5.328, 0.0], [-9.228, 5.328, 0.0], [0.0, 0.0, 45.308]], "sites_fractional": [["Si", 0.9977, 0.5017, 0.6044], ["Si", 0.1655, 0.8298, 0.6061], ["Si", 0.999, 0.0019, 0.6069], ["Si", 0.1662, 0.3329, 0.605], ["Si", 0.3293, 0.664, 0.6065], ["Si", 0.3358, 0.1656, 0.6044], ["Si", 0.503, 0.5011, 0.604], ["Si", 0.6653, 0.8368, 0.6033], ["Si", 0.5005, 0.0033, 0.6056], ["Si", 0.6667, 0.3363, 0.6044], ["Si", 0.8358, 0.6737, 0.6058], ["Si", 0.8309, 0.1725, 0.604], ["C", 0.1653, 0.6659, 0.5911], ["C", 0.3322, 0.9984, 0.5914], ["C", 0.1673, 0.1666, 0.5923], ["C", 0.3338, 0.4991, 0.5916], ["C", 0.4968, 0.834, 0.5917], ["C", 0.4988, 0.3335, 0.5906], ["C", 0.6674, 0.6695, 0.5911], ["C", 0.8347, 0.004, 0.5911], ["C", 0.6651, 0.1691, 0.5899], ["C", 0.8326, 0.5042, 0.591], ["C", 0.0018, 0.8376, 0.5918], ["C", 0.0019, 0.3364, 0.5912], ["Si", 0.1664, 0.6667, 0.5495], ["Si", 0.3331, 0.9994, 0.5495], ["Si", 0.1666, 0.1662, 0.5496], ["Si", 0.3331, 0.4998, 0.5495], ["Si", 0.499, 0.8337, 0.5496], ["Si", 0.4995, 0.3329, 0.549], ["Si", 0.6671, 0.6672, 0.5492], ["Si", 0.834, 0.0007, 0.5494], ["Si", 0.6662, 0.1668, 0.549], ["Si", 0.8333, 0.501, 0.5493], ["Si", 0.0004, 0.8342, 0.5498], ["Si", 0.0005, 0.3341, 0.5492], ["C", 0.1667, 0.5, 0.5355], ["C", 0.3333, 0.8333, 0.5355], ["C", 0.1667, 1.0, 0.5355], ["C", 0.3333, 0.3333, 0.5355], ["C", 0.5, 0.6667, 0.5355], ["C", 0.5, 0.1667, 0.5355], ["C", 0.6667, 0.5, 0.5355], ["C", 0.8333, 0.8333, 0.5355], ["C", 0.6667, 1.0, 0.5355], ["C", 0.8333, 0.3333, 0.5355], ["C", 0.0, 0.6667, 0.5355], ["C", 0.0, 0.1667, 0.5355], ["Si", 0.1667, 0.5, 0.4937], ["Si", 0.3333, 0.8333, 0.4937], ["Si", 0.1667, 1.0, 0.4937], ["Si", 0.3333, 0.3333, 0.4937], ["Si", 0.5, 0.6667, 0.4937], ["Si", 0.5, 0.1667, 0.4937], ["Si", 0.6667, 0.5, 0.4937], ["Si", 0.8333, 0.8333, 0.4937], ["Si", 0.6667, 1.0, 0.4937], ["Si", 0.8333, 0.3333, 0.4937], ["Si", 0.0, 0.6667, 0.4937], ["Si", 0.0, 0.1667, 0.4937], ["C", 0.1667, 0.6667, 0.4798], ["C", 0.3333, 0.0, 0.4798], ["C", 0.1667, 0.1667, 0.4798], ["C", 0.3333, 0.5, 0.4798], ["C", 0.5, 0.8333, 0.4798], ["C", 0.5, 0.3333, 0.4798], ["C", 0.6667, 0.6667, 0.4798], ["C", 0.8333, 0.0, 0.4798], ["C", 0.6667, 0.1667, 0.4798], ["C", 0.8333, 0.5, 0.4798], ["C", 0.0, 0.8333, 0.4798], ["C", 0.0, 0.3333, 0.4798], ["Si", 0.1667, 0.6667, 0.4381], ["Si", 0.3333, 0.0, 0.4381], ["Si", 0.1667, 0.1667, 0.4381], ["Si", 0.3333, 0.5, 0.4381], ["Si", 0.5, 0.8333, 0.4381], ["Si", 0.5, 0.3333, 0.4381], ["Si", 0.6667, 0.6667, 0.4381], ["Si", 0.8333, 0.0, 0.4381], ["Si", 0.6667, 0.1667, 0.4381], ["Si", 0.8333, 0.5, 0.4381], ["Si", 0.0, 0.8333, 0.4381], ["Si", 0.0, 0.3333, 0.4381], ["C", 1.0, 0.5, 0.4243], ["C", 0.1667, 0.8333, 0.4243], ["C", 0.0, 0.0, 0.4243], ["C", 0.1667, 0.3333, 0.4243], ["C", 0.3333, 0.6667, 0.4243], ["C", 0.3333, 0.1667, 0.4243], ["C", 0.5, 0.5, 0.4243], ["C", 0.6667, 0.8333, 0.4243], ["C", 0.5, 1.0, 0.4243], ["C", 0.6667, 0.3333, 0.4243], ["C", 0.8333, 0.6667, 0.4243], ["C", 0.8333, 0.1667, 0.4243], ["Si", 1.0, 0.5, 0.3826], ["Si", 0.1667, 0.8333, 0.3826], ["Si", 0.0, 0.0, 0.3826], ["Si", 0.1667, 0.3333, 0.3826], ["Si", 0.3333, 0.6667, 0.3826], ["Si", 0.3333, 0.1667, 0.3826], ["Si", 0.5, 0.5, 0.3826], ["Si", 0.6667, 0.8333, 0.3826], ["Si", 0.5, 1.0, 0.3826], ["Si", 0.6667, 0.3333, 0.3826], ["Si", 0.8333, 0.6667, 0.3826], ["Si", 0.8333, 0.1667, 0.3826], ["C", 0.1667, 0.6667, 0.3686], ["C", 0.3333, 0.0, 0.3686], ["C", 0.1667, 0.1667, 0.3686], ["C", 0.3333, 0.5, 0.3686], ["C", 0.5, 0.8333, 0.3686], ["C", 0.5, 0.3333, 0.3686], ["C", 0.6667, 0.6667, 0.3686], ["C", 0.8333, 0.0, 0.3686], ["C", 0.6667, 0.1667, 0.3686], ["C", 0.8333, 0.5, 0.3686], ["C", 0.0, 0.8333, 0.3686], ["C", 0.0, 0.3333, 0.3686], ["H", 0.1667, 0.6667, 0.345], ["H", 0.3333, 0.0, 0.345], ["H", 0.1667, 0.1667, 0.345], ["H", 0.3333, 0.5, 0.345], ["H", 0.5, 0.8333, 0.345], ["H", 0.5, 0.3333, 0.345], ["H", 0.6667, 0.6667, 0.345], ["H", 0.8333, 0.0, 0.345], ["H", 0.6667, 0.1667, 0.345], ["H", 0.8333, 0.5, 0.345], ["H", 0.0, 0.8333, 0.345], ["H", 0.0, 0.3333, 0.345], ["Si", 0.0036, 0.5064, 0.0016], ["Si", 0.1696, 0.836, 0.0003], ["Si", 0.9985, 0.0041, 0.0002], ["Si", 0.1715, 0.341, 0.9967], ["Si", 0.3366, 0.6729, 0.0006], ["Si", 0.3327, 0.1664, 0.9982], ["Si", 0.4975, 0.4989, 0.9984], ["Si", 0.6654, 0.8367, 0.0017], ["Si", 0.5067, 0.0087, 0.9986], ["Si", 0.6701, 0.3364, 0.0002], ["Si", 0.8338, 0.6757, 0.0002], ["Si", 0.8363, 0.1737, 0.9994], ["C", 0.169, 0.6697, 0.0149], ["C", 0.3366, 0.0032, 0.0134], ["C", 0.1674, 0.171, 0.0127], ["C", 0.336, 0.5039, 0.0129], ["C", 0.5018, 0.8395, 0.0141], ["C", 0.5013, 0.3352, 0.0127], ["C", 0.6637, 0.6675, 0.0136], ["C", 0.8326, 0.004, 0.0141], ["C", 0.6703, 0.1724, 0.0142], ["C", 0.8348, 0.5059, 0.0133], ["C", 0.002, 0.8383, 0.0142], ["C", 0.004, 0.3386, 0.0132], ["Si", 0.1672, 0.6672, 0.0561], ["Si", 0.334, 0.0008, 0.0551], ["Si", 0.1668, 0.1675, 0.0547], ["Si", 0.3336, 0.5, 0.055], ["Si", 0.5002, 0.8346, 0.0557], ["Si", 0.4998, 0.3333, 0.055], ["Si", 0.6656, 0.6662, 0.0556], ["Si", 0.8334, 0.001, 0.0557], ["Si", 0.667, 0.1675, 0.0556], ["Si", 0.8334, 0.5009, 0.0556], ["Si", 0.0007, 0.8345, 0.0556], ["Si", 0.0011, 0.334, 0.0552], ["C", 0.1667, 0.5, 0.0693], ["C", 0.3333, 0.8333, 0.0693], ["C", 0.1667, 1.0, 0.0693], ["C", 0.3333, 0.3333, 0.0693], ["C", 0.5, 0.6667, 0.0693], ["C", 0.5, 0.1667, 0.0693], ["C", 0.6667, 0.5, 0.0693], ["C", 0.8333, 0.8333, 0.0693], ["C", 0.6667, 1.0, 0.0693], ["C", 0.8333, 0.3333, 0.0693], ["C", 0.0, 0.6667, 0.0693], ["C", 0.0, 0.1667, 0.0693], ["Si", 0.1667, 0.5, 0.1111], ["Si", 0.3333, 0.8333, 0.1111], ["Si", 0.1667, 1.0, 0.1111], ["Si", 0.3333, 0.3333, 0.1111], ["Si", 0.5, 0.6667, 0.1111], ["Si", 0.5, 0.1667, 0.1111], ["Si", 0.6667, 0.5, 0.1111], ["Si", 0.8333, 0.8333, 0.1111], ["Si", 0.6667, 1.0, 0.1111], ["Si", 0.8333, 0.3333, 0.1111], ["Si", 0.0, 0.6667, 0.1111], ["Si", 0.0, 0.1667, 0.1111], ["C", 0.1667, 0.6667, 0.1251], ["C", 0.3333, 0.0, 0.1251], ["C", 0.1667, 0.1667, 0.1251], ["C", 0.3333, 0.5, 0.1251], ["C", 0.5, 0.8333, 0.1251], ["C", 0.5, 0.3333, 0.1251], ["C", 0.6667, 0.6667, 0.1251], ["C", 0.8333, 0.0, 0.1251], ["C", 0.6667, 0.1667, 0.1251], ["C", 0.8333, 0.5, 0.1251], ["C", 0.0, 0.8333, 0.1251], ["C", 0.0, 0.3333, 0.1251], ["Si", 0.1667, 0.6667, 0.1667], ["Si", 0.3333, 0.0, 0.1667], ["Si", 0.1667, 0.1667, 0.1667], ["Si", 0.3333, 0.5, 0.1667], ["Si", 0.5, 0.8333, 0.1667], ["Si", 0.5, 0.3333, 0.1667], ["Si", 0.6667, 0.6667, 0.1667], ["Si", 0.8333, 0.0, 0.1667], ["Si", 0.6667, 0.1667, 0.1667], ["Si", 0.8333, 0.5, 0.1667], ["Si", 0.0, 0.8333, 0.1667], ["Si", 0.0, 0.3333, 0.1667], ["C", 1.0, 0.5, 0.1805], ["C", 0.1667, 0.8333, 0.1805], ["C", 0.0, 0.0, 0.1805], ["C", 0.1667, 0.3333, 0.1805], ["C", 0.3333, 0.6667, 0.1805], ["C", 0.3333, 0.1667, 0.1805], ["C", 0.5, 0.5, 0.1805], ["C", 0.6667, 0.8333, 0.1805], ["C", 0.5, 1.0, 0.1805], ["C", 0.6667, 0.3333, 0.1805], ["C", 0.8333, 0.6667, 0.1805], ["C", 0.8333, 0.1667, 0.1805], ["Si", 1.0, 0.5, 0.2223], ["Si", 0.1667, 0.8333, 0.2223], ["Si", 0.0, 0.0, 0.2223], ["Si", 0.1667, 0.3333, 0.2223], ["Si", 0.3333, 0.6667, 0.2223], ["Si", 0.3333, 0.1667, 0.2223], ["Si", 0.5, 0.5, 0.2223], ["Si", 0.6667, 0.8333, 0.2223], ["Si", 0.5, 1.0, 0.2223], ["Si", 0.6667, 0.3333, 0.2223], ["Si", 0.8333, 0.6667, 0.2223], ["Si", 0.8333, 0.1667, 0.2223], ["C", 0.1667, 0.6667, 0.2362], ["C", 0.3333, 0.0, 0.2362], ["C", 0.1667, 0.1667, 0.2362], ["C", 0.3333, 0.5, 0.2362], ["C", 0.5, 0.8333, 0.2362], ["C", 0.5, 0.3333, 0.2362], ["C", 0.6667, 0.6667, 0.2362], ["C", 0.8333, 0.0, 0.2362], ["C", 0.6667, 0.1667, 0.2362], ["C", 0.8333, 0.5, 0.2362], ["C", 0.0, 0.8333, 0.2362], ["C", 0.0, 0.3333, 0.2362], ["H", 0.1667, 0.6667, 0.2598], ["H", 0.3333, 0.0, 0.2598], ["H", 0.1667, 0.1667, 0.2598], ["H", 0.3333, 0.5, 0.2598], ["H", 0.5, 0.8333, 0.2598], ["H", 0.5, 0.3333, 0.2598], ["H", 0.6667, 0.6667, 0.2598], ["H", 0.8333, 0.0, 0.2598], ["H", 0.6667, 0.1667, 0.2598], ["H", 0.8333, 0.5, 0.2598], ["H", 0.0, 0.8333, 0.2598], ["H", 0.0, 0.3333, 0.2598], ["O", 0.6661, 0.8303, 0.9642], ["Al", 0.0197, 0.6061, 0.7279], ["O", 0.5345, 0.6341, 0.7969], ["Al", 0.6611, 0.3679, 0.7152], ["N", 0.1953, 0.9874, 0.6976], ["Al", 0.3291, 0.4694, 0.9343], ["N", 0.6863, 0.6979, 0.6912], ["Al", 0.5879, 0.3335, 0.8238], ["N", 0.9838, 0.1729, 0.9042], ["Si", 0.818, 0.8328, 0.9484], ["N", 0.0118, 0.1358, 0.733], ["Al", 0.9554, 0.9862, 0.8964], ["Al", 0.6707, 0.1042, 0.8247], ["N", 0.6555, 0.3354, 0.6423], ["Al", 0.8473, 0.3523, 0.6652], ["Al", 0.1653, 0.9916, 0.9486], ["Al", 0.8686, 0.231, 0.8847], ["N", 0.6038, 0.6854, 0.8605], ["N", 0.1691, 0.8284, 0.9623], ["Al", 0.883, 0.0337, 0.7644], ["O", 0.5496, 0.354, 0.9088], ["N", 0.3316, 0.1591, 0.9603], ["Al", 0.5061, 0.6899, 0.7044], ["N", 0.8366, 0.6861, 0.644], ["Al", 0.615, 0.7971, 0.7761], ["Al", 0.4297, 0.8162, 0.8256], ["N", 0.0053, 0.4385, 0.749], ["Al", 0.952, 0.1971, 0.824], ["Al", 0.3739, 0.5334, 0.773], ["N", 0.8436, 0.2641, 0.8053], ["N", 0.7898, 0.8499, 0.9129], ["N", 0.2543, 0.1184, 0.8147], ["Al", 0.6826, 0.5402, 0.665], ["N", 0.8086, 0.486, 0.6889], ["N", 0.5364, 0.2008, 0.694], ["Al", 0.1318, 0.2438, 0.8764], ["Si", 0.1775, 0.6804, 0.9494], ["N", 0.8298, 0.1831, 0.6417], ["O", 0.3434, 0.3558, 0.7855], ["O", 0.1058, 0.9675, 0.9127], ["Al", 0.3023, 0.7438, 0.8866], ["N", 0.841, 0.1864, 0.9615], ["Al", 0.7471, 0.6856, 0.729], ["N", 0.0622, 0.035, 0.862], ["O", 0.6735, 0.8548, 0.6398], ["N", 0.4639, 0.3915, 0.843], ["N", 0.1585, 0.819, 0.6444], ["Al", 0.161, 0.5055, 0.8358], ["Al", 0.3772, 0.0499, 0.8282], ["Al", 0.8413, 0.2954, 0.7653], ["Si", 0.8575, 0.1213, 0.7141], ["Si", 0.3731, 0.7947, 0.7341], ["Al", 0.3777, 0.0783, 0.7163], ["N", 0.171, 0.6329, 0.9147], ["Al", 0.597, 0.5849, 0.8286], ["N", 0.1976, 0.7161, 0.7504], ["Al", 0.9773, 0.6476, 0.6628], ["O", 0.1681, 0.3281, 0.6428], ["Al", 0.4177, 0.2896, 0.8798], ["N", 0.793, 0.8341, 0.7602], ["O", 0.4629, 0.6249, 0.9132], ["N", 0.7037, 0.3418, 0.8533], ["Al", 0.0606, 0.0023, 0.8224], ["O", 0.503, 0.4997, 0.641], ["N", 0.1715, 0.3461, 0.959], ["O", 0.8555, 0.5238, 0.9099], ["O", 0.3459, 0.1504, 0.6424], ["Al", 0.8406, 0.5295, 0.9485], ["Si", 0.5162, 0.1784, 0.6573], ["N", 0.8868, 0.6463, 0.749], ["N", 0.1348, 0.7722, 0.869], ["O", 0.0089, 0.5384, 0.9643], ["N", 0.3778, 0.0956, 0.8731], ["Al", 0.1668, 0.9886, 0.6597], ["N", 0.679, 0.337, 0.9603], ["N", 0.0326, 0.5655, 0.815], ["N", 0.5932, 0.9304, 0.7982], ["Al", 0.0237, 0.5863, 0.8892], ["O", 0.5182, 0.9837, 0.8489], ["Al", 0.2508, 0.8872, 0.7707], ["N", 0.3161, 0.6422, 0.6436], ["Al", 0.1366, 0.0598, 0.7271], ["N", 0.4898, 0.8738, 0.9033], ["Al", 0.337, 0.4912, 0.656], ["O", 0.8117, 0.1161, 0.8522], ["Al", 0.1166, 0.5678, 0.7787], ["Al", 0.4167, 0.5503, 0.8742], ["Al", 0.878, 0.4121, 0.834], ["Al", 0.7121, 0.4931, 0.7664], ["Si", 0.6893, 0.1759, 0.9465], ["Al", 0.0029, 0.1925, 0.9446], ["Al", 0.2825, 0.1688, 0.7749], ["O", 0.9777, 0.4991, 0.6411], ["Al", 0.9805, 0.1751, 0.6613], ["Al", 0.2688, 0.7496, 0.6692], ["N", 0.4753, 0.7147, 0.7464], ["N", 0.9834, 0.9946, 0.9614], ["Al", 0.496, 0.3173, 0.9468], ["O", 0.4793, 0.4708, 0.9611], ["N", 0.13, 0.9664, 0.763], ["N", 0.0034, 0.0106, 0.6466], ["N", 0.2863, 0.863, 0.8107], ["Al", 0.1042, 0.75, 0.8284], ["O", 0.2514, 0.5482, 0.7966], ["O", 0.9864, 0.8146, 0.8127], ["Al", 0.1793, 0.9611, 0.8784], ["O", 0.6882, 0.5041, 0.8045], ["Al", 0.4941, 0.8444, 0.944], ["O", 0.3928, 0.4942, 0.6924], ["N", 0.419, 0.974, 0.7459], ["N", 0.7899, 0.9991, 0.6869], ["N", 0.8237, 0.6824, 0.962], ["O", 0.7032, 0.3306, 0.7525], ["Al", 0.8072, 0.8483, 0.6651], ["Al", 0.2935, 0.3047, 0.8223], ["N", 0.9853, 0.4214, 0.8679], ["N", 0.5931, 0.491, 0.7359], ["Al", 0.0865, 0.3481, 0.7285], ["Al", 0.5737, 0.0574, 0.7711], ["N", 0.3318, 0.2062, 0.7357], ["N", 0.3274, 0.6515, 0.854], ["N", 0.5404, 0.0214, 0.9609], ["N", 0.6972, 0.1942, 0.9073], ["Al", 0.5241, 0.0472, 0.8862], ["N", 0.7652, 0.1097, 0.7483], ["O", 0.2664, 0.4325, 0.7404], ["O", 0.0983, 0.6564, 0.6914], ["O", 0.9583, 0.0654, 0.8009], ["Al", 0.3987, 0.393, 0.7249], ["Al", 0.709, 0.3682, 0.8926], ["Al", 0.6701, 0.0074, 0.6581], ["N", 0.9622, 0.2877, 0.6937], ["Al", 0.9497, 0.8092, 0.7729], ["N", 0.3045, 0.367, 0.8946], ["N", 0.5131, 0.0225, 0.6441], ["N", 0.5409, 0.163, 0.8037], ["Al", 0.6165, 0.7804, 0.8943], ["N", 0.3343, 0.6863, 0.9628], ["N", 0.1389, 0.3161, 0.8377], ["N", 0.4077, 0.792, 0.6974]]}, "structure_after_r2scan": {"lattice_angstrom": [[9.228, 5.328, 0.0], [-9.228, 5.328, 0.0], [0.0, 0.0, 45.308]], "sites_fractional": [["Si", 0.9963, 0.4982, 0.6043], ["Si", 0.1643, 0.8259, 0.6062], ["Si", 0.9976, 0.9982, 0.6069], ["Si", 0.165, 0.3297, 0.6049], ["Si", 0.328, 0.6602, 0.6066], ["Si", 0.3346, 0.1627, 0.6044], ["Si", 0.5015, 0.4981, 0.6038], ["Si", 0.6642, 0.8333, 0.6032], ["Si", 0.4997, 0.0002, 0.6055], ["Si", 0.6649, 0.333, 0.6043], ["Si", 0.8344, 0.6699, 0.6059], ["Si", 0.8297, 0.169, 0.6041], ["C", 0.1643, 0.6627, 0.591], ["C", 0.3311, 0.9957, 0.5914], ["C", 0.1662, 0.1637, 0.5923], ["C", 0.3326, 0.4962, 0.5915], ["C", 0.4959, 0.831, 0.5917], ["C", 0.4977, 0.3309, 0.5905], ["C", 0.6664, 0.6666, 0.5911], ["C", 0.8336, 0.0011, 0.5911], ["C", 0.6644, 0.1666, 0.59], ["C", 0.8315, 0.5009, 0.5909], ["C", 0.0008, 0.8343, 0.5918], ["C", 0.0006, 0.3333, 0.5912], ["Si", 0.1662, 0.6662, 0.5495], ["Si", 0.3329, 0.9988, 0.5496], ["Si", 0.1665, 0.1657, 0.5497], ["Si", 0.333, 0.4992, 0.5495], ["Si", 0.4988, 0.8331, 0.5497], ["Si", 0.4993, 0.3325, 0.549], ["Si", 0.6669, 0.6666, 0.5492], ["Si", 0.8339, 0.0003, 0.5494], ["Si", 0.6661, 0.1665, 0.549], ["Si", 0.833, 0.5005, 0.5494], ["Si", 0.0002, 0.8337, 0.5499], ["Si", 0.0004, 0.3337, 0.5493], ["C", 0.1667, 0.5, 0.5355], ["C", 0.3333, 0.8333, 0.5355], ["C", 0.1667, 1.0, 0.5355], ["C", 0.3333, 0.3333, 0.5355], ["C", 0.5, 0.6667, 0.5355], ["C", 0.5, 0.1667, 0.5355], ["C", 0.6667, 0.5, 0.5355], ["C", 0.8333, 0.8333, 0.5355], ["C", 0.6667, 1.0, 0.5355], ["C", 0.8333, 0.3333, 0.5355], ["C", 0.0, 0.6667, 0.5355], ["C", 0.0, 0.1667, 0.5355], ["Si", 0.1667, 0.5, 0.4937], ["Si", 0.3333, 0.8333, 0.4937], ["Si", 0.1667, 1.0, 0.4937], ["Si", 0.3333, 0.3333, 0.4937], ["Si", 0.5, 0.6667, 0.4937], ["Si", 0.5, 0.1667, 0.4937], ["Si", 0.6667, 0.5, 0.4937], ["Si", 0.8333, 0.8333, 0.4937], ["Si", 0.6667, 1.0, 0.4937], ["Si", 0.8333, 0.3333, 0.4937], ["Si", 0.0, 0.6667, 0.4937], ["Si", 0.0, 0.1667, 0.4937], ["C", 0.1667, 0.6667, 0.4798], ["C", 0.3333, 0.0, 0.4798], ["C", 0.1667, 0.1667, 0.4798], ["C", 0.3333, 0.5, 0.4798], ["C", 0.5, 0.8333, 0.4798], ["C", 0.5, 0.3333, 0.4798], ["C", 0.6667, 0.6667, 0.4798], ["C", 0.8333, 0.0, 0.4798], ["C", 0.6667, 0.1667, 0.4798], ["C", 0.8333, 0.5, 0.4798], ["C", 0.0, 0.8333, 0.4798], ["C", 0.0, 0.3333, 0.4798], ["Si", 0.1667, 0.6667, 0.4381], ["Si", 0.3333, 0.0, 0.4381], ["Si", 0.1667, 0.1667, 0.4381], ["Si", 0.3333, 0.5, 0.4381], ["Si", 0.5, 0.8333, 0.4381], ["Si", 0.5, 0.3333, 0.4381], ["Si", 0.6667, 0.6667, 0.4381], ["Si", 0.8333, 0.0, 0.4381], ["Si", 0.6667, 0.1667, 0.4381], ["Si", 0.8333, 0.5, 0.4381], ["Si", 0.0, 0.8333, 0.4381], ["Si", 0.0, 0.3333, 0.4381], ["C", 1.0, 0.5, 0.4243], ["C", 0.1667, 0.8333, 0.4243], ["C", 0.0, 0.0, 0.4243], ["C", 0.1667, 0.3333, 0.4243], ["C", 0.3333, 0.6667, 0.4243], ["C", 0.3333, 0.1667, 0.4243], ["C", 0.5, 0.5, 0.4243], ["C", 0.6667, 0.8333, 0.4243], ["C", 0.5, 1.0, 0.4243], ["C", 0.6667, 0.3333, 0.4243], ["C", 0.8333, 0.6667, 0.4243], ["C", 0.8333, 0.1667, 0.4243], ["Si", 1.0, 0.5, 0.3826], ["Si", 0.1667, 0.8333, 0.3826], ["Si", 0.0, 0.0, 0.3826], ["Si", 0.1667, 0.3333, 0.3826], ["Si", 0.3333, 0.6667, 0.3826], ["Si", 0.3333, 0.1667, 0.3826], ["Si", 0.5, 0.5, 0.3826], ["Si", 0.6667, 0.8333, 0.3826], ["Si", 0.5, 1.0, 0.3826], ["Si", 0.6667, 0.3333, 0.3826], ["Si", 0.8333, 0.6667, 0.3826], ["Si", 0.8333, 0.1667, 0.3826], ["C", 0.1667, 0.6667, 0.3686], ["C", 0.3333, 0.0, 0.3686], ["C", 0.1667, 0.1667, 0.3686], ["C", 0.3333, 0.5, 0.3686], ["C", 0.5, 0.8333, 0.3686], ["C", 0.5, 0.3333, 0.3686], ["C", 0.6667, 0.6667, 0.3686], ["C", 0.8333, 0.0, 0.3686], ["C", 0.6667, 0.1667, 0.3686], ["C", 0.8333, 0.5, 0.3686], ["C", 0.0, 0.8333, 0.3686], ["C", 0.0, 0.3333, 0.3686], ["H", 0.1667, 0.6667, 0.345], ["H", 0.3333, 0.0, 0.345], ["H", 0.1667, 0.1667, 0.345], ["H", 0.3333, 0.5, 0.345], ["H", 0.5, 0.8333, 0.345], ["H", 0.5, 0.3333, 0.345], ["H", 0.6667, 0.6667, 0.345], ["H", 0.8333, 0.0, 0.345], ["H", 0.6667, 0.1667, 0.345], ["H", 0.8333, 0.5, 0.345], ["H", 0.0, 0.8333, 0.345], ["H", 0.0, 0.3333, 0.345], ["Si", 0.0028, 0.5037, 0.0017], ["Si", 0.1686, 0.8327, 0.0003], ["Si", 0.9972, 0.0007, 0.0003], ["Si", 0.1706, 0.3382, 0.9966], ["Si", 0.336, 0.6705, 0.0007], ["Si", 0.3312, 0.1632, 0.9982], ["Si", 0.4966, 0.496, 0.9985], ["Si", 0.6649, 0.8338, 0.0018], ["Si", 0.5059, 0.0057, 0.9987], ["Si", 0.6693, 0.3332, 0.0004], ["Si", 0.8328, 0.6723, 0.0003], ["Si", 0.8356, 0.1709, 0.9996], ["C", 0.1681, 0.6671, 0.015], ["C", 0.3358, 0.0005, 0.0135], ["C", 0.1664, 0.1686, 0.0127], ["C", 0.3353, 0.5016, 0.0128], ["C", 0.5016, 0.8371, 0.0141], ["C", 0.5005, 0.3325, 0.0127], ["C", 0.663, 0.6649, 0.0137], ["C", 0.832, 0.0015, 0.0141], ["C", 0.6696, 0.1698, 0.0143], ["C", 0.8339, 0.5031, 0.0133], ["C", 0.0012, 0.8356, 0.0142], ["C", 0.0034, 0.3364, 0.0132], ["Si", 0.1671, 0.6668, 0.0561], ["Si", 0.3339, 0.0002, 0.0551], ["Si", 0.1666, 0.167, 0.0547], ["Si", 0.3335, 0.4997, 0.0549], ["Si", 0.5002, 0.8342, 0.0557], ["Si", 0.4996, 0.3327, 0.055], ["Si", 0.6653, 0.6657, 0.0555], ["Si", 0.8332, 0.0006, 0.0557], ["Si", 0.6669, 0.167, 0.0556], ["Si", 0.8332, 0.5005, 0.0556], ["Si", 0.0005, 0.8341, 0.0556], ["Si", 0.0011, 0.3337, 0.0551], ["C", 0.1667, 0.5, 0.0693], ["C", 0.3333, 0.8333, 0.0693], ["C", 0.1667, 1.0, 0.0693], ["C", 0.3333, 0.3333, 0.0693], ["C", 0.5, 0.6667, 0.0693], ["C", 0.5, 0.1667, 0.0693], ["C", 0.6667, 0.5, 0.0693], ["C", 0.8333, 0.8333, 0.0693], ["C", 0.6667, 1.0, 0.0693], ["C", 0.8333, 0.3333, 0.0693], ["C", 0.0, 0.6667, 0.0693], ["C", 0.0, 0.1667, 0.0693], ["Si", 0.1667, 0.5, 0.1111], ["Si", 0.3333, 0.8333, 0.1111], ["Si", 0.1667, 1.0, 0.1111], ["Si", 0.3333, 0.3333, 0.1111], ["Si", 0.5, 0.6667, 0.1111], ["Si", 0.5, 0.1667, 0.1111], ["Si", 0.6667, 0.5, 0.1111], ["Si", 0.8333, 0.8333, 0.1111], ["Si", 0.6667, 1.0, 0.1111], ["Si", 0.8333, 0.3333, 0.1111], ["Si", 0.0, 0.6667, 0.1111], ["Si", 0.0, 0.1667, 0.1111], ["C", 0.1667, 0.6667, 0.1251], ["C", 0.3333, 0.0, 0.1251], ["C", 0.1667, 0.1667, 0.1251], ["C", 0.3333, 0.5, 0.1251], ["C", 0.5, 0.8333, 0.1251], ["C", 0.5, 0.3333, 0.1251], ["C", 0.6667, 0.6667, 0.1251], ["C", 0.8333, 0.0, 0.1251], ["C", 0.6667, 0.1667, 0.1251], ["C", 0.8333, 0.5, 0.1251], ["C", 0.0, 0.8333, 0.1251], ["C", 0.0, 0.3333, 0.1251], ["Si", 0.1667, 0.6667, 0.1667], ["Si", 0.3333, 0.0, 0.1667], ["Si", 0.1667, 0.1667, 0.1667], ["Si", 0.3333, 0.5, 0.1667], ["Si", 0.5, 0.8333, 0.1667], ["Si", 0.5, 0.3333, 0.1667], ["Si", 0.6667, 0.6667, 0.1667], ["Si", 0.8333, 0.0, 0.1667], ["Si", 0.6667, 0.1667, 0.1667], ["Si", 0.8333, 0.5, 0.1667], ["Si", 0.0, 0.8333, 0.1667], ["Si", 0.0, 0.3333, 0.1667], ["C", 1.0, 0.5, 0.1805], ["C", 0.1667, 0.8333, 0.1805], ["C", 0.0, 0.0, 0.1805], ["C", 0.1667, 0.3333, 0.1805], ["C", 0.3333, 0.6667, 0.1805], ["C", 0.3333, 0.1667, 0.1805], ["C", 0.5, 0.5, 0.1805], ["C", 0.6667, 0.8333, 0.1805], ["C", 0.5, 1.0, 0.1805], ["C", 0.6667, 0.3333, 0.1805], ["C", 0.8333, 0.6667, 0.1805], ["C", 0.8333, 0.1667, 0.1805], ["Si", 1.0, 0.5, 0.2223], ["Si", 0.1667, 0.8333, 0.2223], ["Si", 0.0, 0.0, 0.2223], ["Si", 0.1667, 0.3333, 0.2223], ["Si", 0.3333, 0.6667, 0.2223], ["Si", 0.3333, 0.1667, 0.2223], ["Si", 0.5, 0.5, 0.2223], ["Si", 0.6667, 0.8333, 0.2223], ["Si", 0.5, 1.0, 0.2223], ["Si", 0.6667, 0.3333, 0.2223], ["Si", 0.8333, 0.6667, 0.2223], ["Si", 0.8333, 0.1667, 0.2223], ["C", 0.1667, 0.6667, 0.2362], ["C", 0.3333, 0.0, 0.2362], ["C", 0.1667, 0.1667, 0.2362], ["C", 0.3333, 0.5, 0.2362], ["C", 0.5, 0.8333, 0.2362], ["C", 0.5, 0.3333, 0.2362], ["C", 0.6667, 0.6667, 0.2362], ["C", 0.8333, 0.0, 0.2362], ["C", 0.6667, 0.1667, 0.2362], ["C", 0.8333, 0.5, 0.2362], ["C", 0.0, 0.8333, 0.2362], ["C", 0.0, 0.3333, 0.2362], ["H", 0.1667, 0.6667, 0.2598], ["H", 0.3333, 0.0, 0.2598], ["H", 0.1667, 0.1667, 0.2598], ["H", 0.3333, 0.5, 0.2598], ["H", 0.5, 0.8333, 0.2598], ["H", 0.5, 0.3333, 0.2598], ["H", 0.6667, 0.6667, 0.2598], ["H", 0.8333, 0.0, 0.2598], ["H", 0.6667, 0.1667, 0.2598], ["H", 0.8333, 0.5, 0.2598], ["H", 0.0, 0.8333, 0.2598], ["H", 0.0, 0.3333, 0.2598], ["O", 0.6654, 0.8265, 0.9642], ["Al", 0.0169, 0.5946, 0.7282], ["O", 0.5321, 0.6202, 0.7969], ["Al", 0.6598, 0.3591, 0.7151], ["N", 0.1918, 0.9772, 0.6977], ["Al", 0.3269, 0.456, 0.9338], ["N", 0.683, 0.688, 0.6913], ["Al", 0.5851, 0.3197, 0.8239], ["N", 0.9809, 0.1621, 0.9042], ["Si", 0.8158, 0.8262, 0.9484], ["N", 0.008, 0.1237, 0.7331], ["Al", 0.9524, 0.9757, 0.8964], ["Al", 0.6673, 0.0893, 0.8247], ["N", 0.6526, 0.3308, 0.6423], ["Al", 0.8439, 0.3445, 0.6649], ["Al", 0.1634, 0.9867, 0.9486], ["Al", 0.8661, 0.2205, 0.8847], ["N", 0.6026, 0.6712, 0.8608], ["N", 0.1673, 0.8243, 0.9623], ["Al", 0.8791, 0.0215, 0.7645], ["O", 0.5464, 0.3416, 0.9088], ["N", 0.33, 0.154, 0.9603], ["Al", 0.5023, 0.6777, 0.7046], ["N", 0.8338, 0.6791, 0.6442], ["Al", 0.6113, 0.7831, 0.7762], ["Al", 0.4261, 0.8028, 0.8256], ["N", 0.0027, 0.4266, 0.7493], ["Al", 0.9488, 0.1847, 0.8242], ["Al", 0.3699, 0.5197, 0.7734], ["N", 0.8406, 0.2516, 0.8055], ["N", 0.7865, 0.84, 0.9129], ["N", 0.2503, 0.1041, 0.8147], ["Al", 0.6786, 0.5287, 0.6647], ["N", 0.8059, 0.4764, 0.6886], ["N", 0.5325, 0.193, 0.694], ["Al", 0.1284, 0.2312, 0.8763], ["Si", 0.1768, 0.6768, 0.9494], ["N", 0.828, 0.1775, 0.642], ["O", 0.3374, 0.3419, 0.7857], ["O", 0.1038, 0.9585, 0.9127], ["Al", 0.3014, 0.7317, 0.8868], ["N", 0.8406, 0.1817, 0.9615], ["Al", 0.7441, 0.6747, 0.7291], ["N", 0.0595, 0.0235, 0.8621], ["O", 0.6719, 0.8492, 0.6397], ["N", 0.4605, 0.3783, 0.8432], ["N", 0.1559, 0.8118, 0.6445], ["Al", 0.1572, 0.4934, 0.8362], ["Al", 0.3742, 0.0359, 0.8283], ["Al", 0.8381, 0.2835, 0.7655], ["Si", 0.8545, 0.1105, 0.7143], ["Si", 0.3691, 0.7817, 0.7343], ["Al", 0.3749, 0.0675, 0.7164], ["N", 0.1679, 0.6255, 0.915], ["Al", 0.5944, 0.5712, 0.8287], ["N", 0.1945, 0.7036, 0.7506], ["Al", 0.9742, 0.6404, 0.663], ["O", 0.167, 0.3224, 0.6427], ["Al", 0.4149, 0.2764, 0.8798], ["N", 0.7897, 0.8221, 0.7602], ["O", 0.4578, 0.6107, 0.9127], ["N", 0.7015, 0.3316, 0.8536], ["Al", 0.0561, 0.9887, 0.8226], ["O", 0.5006, 0.4943, 0.6408], ["N", 0.1697, 0.341, 0.9587], ["O", 0.8532, 0.5148, 0.9099], ["O", 0.3443, 0.1453, 0.6424], ["Al", 0.8392, 0.5243, 0.9484], ["Si", 0.5138, 0.1726, 0.6571], ["N", 0.8836, 0.6347, 0.749], ["N", 0.1322, 0.761, 0.8689], ["O", 0.0075, 0.5354, 0.9644], ["N", 0.3747, 0.083, 0.8731], ["Al", 0.163, 0.9806, 0.6597], ["N", 0.6787, 0.3324, 0.9604], ["N", 0.0298, 0.5527, 0.8152], ["N", 0.5891, 0.9156, 0.7984], ["Al", 0.0211, 0.5768, 0.8893], ["O", 0.5148, 0.9714, 0.8489], ["Al", 0.2473, 0.8746, 0.7707], ["N", 0.3131, 0.6349, 0.6435], ["Al", 0.1334, 0.0484, 0.7274], ["N", 0.4885, 0.8633, 0.9035], ["Al", 0.3347, 0.4844, 0.6559], ["O", 0.8088, 0.1051, 0.8523], ["Al", 0.1142, 0.555, 0.7789], ["Al", 0.4148, 0.5367, 0.8736], ["Al", 0.875, 0.3999, 0.8342], ["Al", 0.7096, 0.4811, 0.7664], ["Si", 0.689, 0.171, 0.9466], ["Al", 0.0013, 0.1857, 0.9445], ["Al", 0.2785, 0.1554, 0.7751], ["O", 0.9745, 0.4931, 0.641], ["Al", 0.9781, 0.1672, 0.6615], ["Al", 0.2639, 0.7389, 0.6693], ["N", 0.4709, 0.7016, 0.7466], ["N", 0.981, 0.9894, 0.9613], ["Al", 0.4954, 0.3109, 0.9469], ["O", 0.4781, 0.4643, 0.9612], ["N", 0.1268, 0.954, 0.7629], ["N", 0.0006, 0.0042, 0.6466], ["N", 0.2831, 0.8493, 0.8107], ["Al", 0.1008, 0.7374, 0.8283], ["O", 0.2487, 0.5364, 0.7969], ["O", 0.9831, 0.8017, 0.8126], ["Al", 0.1761, 0.949, 0.8785], ["O", 0.6848, 0.4902, 0.8045], ["Al", 0.4936, 0.8408, 0.9443], ["O", 0.3897, 0.4817, 0.6923], ["N", 0.4157, 0.9615, 0.7458], ["N", 0.7857, 0.9898, 0.6868], ["N", 0.8218, 0.6769, 0.9621], ["O", 0.7024, 0.3207, 0.7521], ["Al", 0.8029, 0.8382, 0.665], ["Al", 0.2896, 0.2908, 0.8225], ["N", 0.9839, 0.4115, 0.8681], ["N", 0.5906, 0.4798, 0.7359], ["Al", 0.0841, 0.3372, 0.7285], ["Al", 0.5702, 0.0429, 0.7714], ["N", 0.328, 0.1939, 0.7361], ["N", 0.3251, 0.6388, 0.8542], ["N", 0.5404, 0.018, 0.961], ["N", 0.6957, 0.1851, 0.9074], ["Al", 0.5219, 0.036, 0.8862], ["N", 0.7613, 0.0975, 0.7485], ["O", 0.2637, 0.4206, 0.7404], ["O", 0.0938, 0.6469, 0.6916], ["O", 0.9546, 0.0531, 0.8011], ["Al", 0.3961, 0.3808, 0.725], ["Al", 0.7071, 0.3587, 0.8927], ["Al", 0.6684, 0.0015, 0.6581], ["N", 0.9608, 0.2781, 0.6939], ["Al", 0.9465, 0.7971, 0.7728], ["N", 0.3017, 0.3531, 0.8946], ["N", 0.5122, 0.018, 0.644], ["N", 0.5384, 0.1495, 0.8039], ["Al", 0.612, 0.7665, 0.8945], ["N", 0.3336, 0.6851, 0.963], ["N", 0.1357, 0.3041, 0.8379], ["N", 0.4014, 0.7778, 0.6976]]}, "definitions": "The barrier for holes is the channel's valence edge less the insulator's, and that for electrons is the insulator's conduction edge less the channel's. By our own rule, the glass's valence edge passes over one filled level for every 20 anions, which in oxides usually puts it 0.2 to 0.7 eV under the highest, and with nitrogen can put it further. Its conduction edge passes over up to as many empty levels that are spread over fewer than ten atoms.", "run_times": ["r²SCAN and HSE06 on the channel's crystal (8 atoms): 8 s on 16 vCPUs (Intel Xeon).", "melt, quench and vibrations of the glass with PET-MAD, 6 runs (131 atoms): 1,209 to 3,843 s each on 4 vCPUs (AMD EPYC, Intel Xeon).", "r²SCAN relaxation of the glass in the DFT code, 6 runs (131 atoms): 107 to 351 s each on 16 vCPUs (AMD EPYC, Intel Xeon).", "levels of the glass in the DFT code, once with HSE06 and twice with dielectric-dependent PBE0, 6 runs (131 atoms): 126 to 212 s each on 16 vCPUs (AMD EPYC, Intel Xeon).", "melt and quench of the insulator on the channel with PET-MAD, 10 runs (308 atoms): 922 to 2,103 s each on 16 vCPUs (AMD EPYC, Intel Xeon).", "r²SCAN relaxation of the stack in the DFT code, 10 runs (404 atoms): 132 to 825 s each on 16 vCPUs (AMD EPYC, Intel Xeon)."]}